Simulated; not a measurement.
{"material": "amorphous SiO₂/largely crystalline HfO₂ with an oxide layer of 75% Nb and 25% Te", "family": "dipole layers between amorphous silica and largely crystalline hafnia", "design": {"dopant": "Te", "codopant": "Nb", "share": 75}, "added_cations_1e14_per_cm2": {"Nb": 5.44, "Te": 1.81}, "method": "Learned potentials made this structure. NEP89 quenched the two films, and PET-MAD relaxed them, and then, with every mass set to 25 u, melted the middle of the stack at 5000 K, held it at 3200 K for 4.5 ps, cooled it to 1400 K in 9 ps and then to 100 K, and relaxed it. r²SCAN at 500 eV (PAW, Γ point, dipole correction) then relaxed it for up to 12 steps, towards 0.12 eV/Å. Atoms tagged 0 stayed where the potentials put them, and those tagged 2 moved as one body. The undoped stacks' and crystalline oxides' values were calculated beforehand in the DFT code, with the same PAW files. A threshold shift is the vacuum step of a blank, which is the same stack with a layer of HfO₂, less this stack's.", "check_against_measurements": "This method missed its check: for six elements, differences between mean shifts were 0.32 V off, where 0.25 was allowed and predicting no change gives 0.44. That supports a large change's direction, and not its size. The other quantities are unchecked. No measured shift was compared for Nb. No measured shift was compared for Te.", "limits": "There is no silicon channel, gate metal or fixed charge, and the layer was put at the interface by hand. The potentials have no explicit long-range electrostatics. PET-MAD's energies favour large dipoles more than r²SCAN's do, so it probably exaggerates differences between layers. The slab's free faces can set its gap. The melt's height is fixed by an assumed volume for each oxide, which the added thickness mostly repeats.", "note": "This is one small glass. Its step scatters from glass to glass by 0.6 to 1.2 V, depending on the layer, so only the mean of many is a prediction. A state's shares are as the DFT code divides it among the atoms, and another division would give other shares.", "zero_of_the_shifts": "The blank only adds HfO₂ to HfO₂, which should shift nothing, yet its vacuum step lies 0.26 ± 0.05 V from that of the stack with no layer, for an unknown cause. So the zero of these shifts is unsure by about that much, and those from the blank were mostly more negative than the measured ones.", "threshold_shift_of_all_cells_V": {"mean": -0.487, "standard_error": 0.064, "cells": 126, "mean_from_the_stack_with_no_layer": -0.21}, "r2SCAN": {"vacuum_step_hafnia_less_silica_eV": -0.307, "slab_gap_eV": 2.458, "highest_filled_state_shares": {"O": 0.95, "Si": 0.0, "Hf": 0.04, "Nb": 0.0, "Te": 0.01}, "lowest_empty_state_shares": {"O": 0.3, "Si": 0.0, "Hf": 0.02, "Nb": 0.61, "Te": 0.07}, "threshold_shift_V": -1.37, "largest_force_left_eV_per_angstrom": 0.058, "dopants": {"Nb": {"effective_coordination_number": 4.91, "oxygen_bond_angstrom": 1.947, "share_of_its_oxygens_on_Si": 0.11, "share_of_its_oxygens_on_Hf": 0.67}, "Te": {"effective_coordination_number": 2.95, "oxygen_bond_angstrom": 1.895, "share_of_its_oxygens_on_Si": 0.5, "share_of_its_oxygens_on_Hf": 0.17}}, "Si_O_Si_bridges": 45, "oxygens_on_one_Si": 6, "O_O_bonds": 0}, "structure_from_the_learned_potentials": {"cell_angstrom": [10.5, 10.5, 30.0], "elements": "O O O O Si O O Si Si Si O O Si O O O O Si Si O O O O O Si Si O Si O O O O O Si Si Si O Si Si Si Si O O O O O O Si O O O O O O O O O O Si Si Si O O Si O O Si O O O Si O O O Hf O O Hf O O O Hf O O Hf O Hf Hf O O O O Hf Hf Hf O O O Hf Hf O O O O O O O Hf Hf Hf Hf O O Hf Hf O O O O Hf O O Hf Hf O Hf O Hf O O O Hf O O O O O O Hf O O O O O O O O O O Nb O O Nb O Te O Nb Te Nb O O O O O O O O Nb Nb O O", "tags": "010010111110011101101110100110101000000001110010011010100001000001101110212112121222212221121112211222222211111112221111121121121212121222221211111111111111111111111111111", "positions_angstrom": [[6.782, 2.084, 7.516], [9.471, 8.407, 10.74], [2.41, 1.189, 8.313], [6.141, 0.869, 5.276], [1.682, 6.576, 11.889], [6.708, 7.78, 6.545], [5.491, 7.363, 12.232], [10.334, 2.112, 10.917], [10.171, 5.127, 9.822], [6.357, 8.634, 11.739], [0.695, 1.032, 19.219], [4.824, 8.987, 5.397], [7.979, 6.825, 6.963], [5.01, 2.212, 11.994], [5.005, 5.991, 9.869], [0.834, 5.808, 10.733], [10.348, 5.186, 8.198], [2.268, 0.502, 9.749], [8.426, 7.474, 9.89], [9.706, 1.882, 7.919], [1.222, 1.375, 10.614], [9.86, 9.875, 13.072], [8.782, 5.908, 10.227], [5.014, 4.557, 7.713], [5.075, 0.894, 11.034], [10.426, 5.354, 6.583], [1.465, 5.712, 6.131], [2.227, 4.267, 13.878], [2.012, 9.43, 9.421], [2.702, 5.34, 8.408], [10.14, 3.572, 10.295], [10.083, 3.88, 6.026], [4.379, 4.853, 17.431], [9.359, 0.531, 8.753], [7.016, 2.098, 5.903], [4.957, 0.007, 6.004], [5.346, 5.989, 5.455], [6.513, 0.741, 8.373], [1.21, 9.049, 8.036], [5.143, 7.518, 6.064], [9.977, 2.309, 6.372], [6.99, 8.097, 10.338], [2.622, 10.337, 17.767], [2.62, 3.333, 12.555], [9.336, 6.486, 6.087], [7.905, 10.429, 8.392], [3.595, 0.63, 10.571], [2.366, 6.455, 7.282], [0.948, 1.643, 6.037], [5.501, 9.989, 11.659], [6.094, 1.225, 9.84], [7.331, 5.355, 7.152], [1.013, 7.992, 12.277], [8.602, 1.874, 5.563], [3.808, 3.683, 10.096], [1.222, 7.476, 7.827], [6.362, 3.542, 5.503], [3.753, 7.246, 6.928], [2.174, 0.802, 6.717], [4.612, 6.293, 11.425], [5.979, 4.816, 6.433], [10.334, 9.829, 8.312], [5.356, 10.391, 7.602], [4.13, 4.898, 9.03], [1.809, 9.721, 6.689], [3.131, 6.893, 11.279], [4.014, 3.485, 11.717], [3.577, 0.885, 5.897], [9.265, 1.03, 10.288], [4.716, 4.874, 12.227], [9.95, 8.375, 12.304], [8.545, 7.534, 8.282], [7.605, 5.515, 22.897], [10.262, 3.537, 18.679], [2.353, 6.634, 23.194], [2.251, 6.824, 21.183], [4.294, 1.901, 19.36], [9.355, 1.383, 23.195], [0.077, 9.038, 18.64], [7.603, 8.041, 22.705], [7.475, 1.746, 18.857], [4.103, 4.051, 24.294], [4.095, 2.794, 22.711], [5.854, 8.007, 24.657], [2.353, 1.386, 23.195], [6.415, 7.423, 15.208], [5.855, 6.633, 23.189], [4.103, 9.3, 24.292], [2.356, 5.2, 24.724], [9.177, 7.79, 15.903], [1.05, 9.001, 16.195], [0.6, 8.041, 22.708], [7.789, 7.908, 20.495], [2.928, 8.459, 16.919], [3.998, 3.563, 20.679], [5.857, 5.199, 24.717], [0.602, 2.792, 22.713], [9.424, 9.226, 20.887], [9.126, 0.148, 19.522], [5.854, 1.383, 23.194], [9.354, 2.756, 24.665], [2.351, 8.008, 24.663], [5.854, 10.447, 24.72], [2.355, 10.449, 24.721], [4.103, 0.268, 22.902], [7.603, 2.791, 22.71], [6.222, 1.343, 21.041], [0.007, 7.386, 17.299], [0.52, 2.84, 20.45], [2.717, 0.379, 19.732], [3.998, 7.638, 20.524], [5.946, 7.199, 20.979], [5.87, 3.944, 20.969], [0.603, 9.296, 24.292], [7.604, 9.296, 24.29], [9.354, 10.446, 24.722], [9.842, 5.412, 17.125], [2.131, 9.352, 20.757], [7.619, 4.529, 19.062], [0.638, 0.159, 17.216], [9.374, 6.672, 21.041], [7.604, 0.266, 22.903], [2.569, 5.566, 18.548], [7.571, 3.083, 20.567], [9.353, 8.004, 24.66], [0.627, 7.996, 20.542], [4.568, 9.742, 19.876], [7.605, 4.049, 24.29], [9.4, 4.128, 20.874], [9.353, 5.198, 24.719], [5.043, 8.101, 17.509], [0.604, 4.048, 24.297], [2.349, 1.818, 21.107], [5.853, 2.759, 24.662], [1.891, 4.069, 17.303], [0.604, 0.265, 22.902], [0.606, 5.513, 22.903], [2.352, 2.758, 24.667], [9.356, 6.632, 23.19], [4.095, 8.043, 22.708], [9.255, 1.567, 20.965], [4.103, 5.517, 22.902], [8.644, 3.051, 16.679], [2.07, 4.091, 19.997], [8.564, 7.102, 18.74], [4.071, 5.565, 19.921], [7.425, 9.776, 15.368], [0.58, 1.854, 16.297], [3.55, 4.071, 14.844], [5.722, 9.137, 16.21], [1.958, 5.738, 13.242], [9.045, 0.363, 17.401], [5.814, 0.593, 19.37], [1.913, 6.708, 16.774], [8.543, 0.808, 12.97], [2.945, 7.676, 18.799], [9.267, 5.266, 19.216], [5.176, 4.4, 15.848], [7.993, 8.1, 14.579], [7.414, 9.051, 12.856], [8.446, 1.492, 14.691], [7.283, 9.676, 19.571], [0.887, 3.98, 14.722], [9.928, 2.09, 12.5], [6.006, 0.262, 17.343], [9.164, 7.282, 13.203], [5.946, 2.661, 16.158], [7.686, 1.595, 16.59], [0.299, 3.714, 16.577], [4.097, 9.3, 15.397], [0.652, 6.404, 19.115]]}, "structure_after_r2SCAN": {"cell_angstrom": [10.5, 10.5, 30.0], "elements": "O O O O Si O O Si Si Si O O Si O O O O Si Si O O O O O Si Si O Si O O O O O Si Si Si O Si Si Si Si O O O O O O Si O O O O O O O O O O Si Si Si O O Si O O Si O O O Si O O O Hf O O Hf O O O Hf O O Hf O Hf Hf O O O O Hf Hf Hf O O O Hf Hf O O O O O O O Hf Hf Hf Hf O O Hf Hf O O O O Hf O O Hf Hf O Hf O Hf O O O Hf O O O O O O Hf O O O O O O O O O O Nb O O Nb O Te O Nb Te Nb O O O O O O O O Nb Nb O O", "tags": "010010111110011101101110100110101000000001110010011010100001000001101110212112121222212221121112211222222211111112221111121121121212121222221211111111111111111111111111111", "positions_angstrom": [[6.782, 2.084, 7.516], [9.657, 8.312, 10.657], [2.41, 1.189, 8.313], [6.141, 0.869, 5.276], [1.709, 6.354, 12.013], [6.708, 7.78, 6.545], [5.53, 7.33, 12.215], [10.359, 2.062, 10.952], [10.194, 5.062, 9.835], [6.446, 8.59, 11.812], [0.883, 0.229, 19.218], [4.824, 8.987, 5.397], [7.979, 6.825, 6.963], [5.082, 2.149, 11.988], [5.008, 6.002, 9.854], [0.849, 5.693, 10.792], [10.348, 5.186, 8.198], [2.302, 0.487, 9.754], [8.511, 7.433, 9.891], [9.706, 1.882, 7.919], [1.263, 1.354, 10.628], [9.982, 9.772, 12.92], [8.808, 5.857, 10.212], [5.014, 4.557, 7.713], [5.12, 0.83, 11.048], [10.426, 5.354, 6.583], [1.465, 5.712, 6.131], [2.335, 3.996, 13.931], [2.03, 9.42, 9.408], [2.702, 5.34, 8.408], [10.145, 3.506, 10.288], [10.083, 3.88, 6.026], [4.529, 4.154, 17.455], [9.359, 0.531, 8.753], [7.016, 2.098, 5.903], [4.957, 0.007, 6.004], [5.346, 5.989, 5.455], [6.513, 0.741, 8.373], [1.21, 9.049, 8.036], [5.143, 7.518, 6.064], [9.977, 2.309, 6.372], [7.129, 8.092, 10.422], [2.77, 9.502, 17.785], [2.718, 3.232, 12.502], [9.336, 6.486, 6.087], [7.905, 10.429, 8.392], [3.646, 0.548, 10.566], [2.366, 6.455, 7.282], [0.948, 1.643, 6.037], [5.61, 9.957, 11.688], [6.104, 1.198, 9.838], [7.331, 5.355, 7.152], [1.127, 7.821, 12.357], [8.602, 1.874, 5.563], [3.868, 3.659, 10.079], [1.222, 7.476, 7.827], [6.362, 3.542, 5.503], [3.753, 7.246, 6.928], [2.174, 0.802, 6.717], [4.688, 6.212, 11.444], [5.979, 4.816, 6.433], [10.334, 9.829, 8.312], [5.356, 10.391, 7.602], [4.13, 4.898, 9.03], [1.809, 9.721, 6.689], [3.157, 6.652, 11.408], [4.113, 3.432, 11.697], [3.577, 0.885, 5.897], [9.3, 0.989, 10.288], [4.881, 4.782, 12.2], [10.093, 8.271, 12.232], [8.545, 7.534, 8.282], [7.78, 4.634, 22.909], [10.461, 2.745, 18.693], [2.528, 5.753, 23.206], [2.417, 5.973, 21.174], [4.463, 1.057, 19.407], [9.53, 0.501, 23.207], [0.2, 8.262, 18.647], [7.778, 7.16, 22.717], [7.643, 0.928, 18.885], [4.278, 3.169, 24.306], [4.27, 1.912, 22.723], [6.029, 7.125, 24.669], [2.528, 0.504, 23.207], [6.526, 7.033, 14.947], [6.031, 5.751, 23.201], [4.278, 8.418, 24.304], [2.531, 4.319, 24.736], [9.218, 7.027, 15.871], [1.135, 8.229, 16.213], [0.776, 7.159, 22.72], [7.955, 7.071, 20.498], [3.04, 7.651, 16.896], [4.177, 2.731, 20.712], [6.032, 4.317, 24.73], [0.777, 1.91, 22.725], [9.572, 8.382, 20.91], [9.301, -0.7, 19.531], [6.03, 0.502, 23.206], [9.53, 1.874, 24.678], [2.526, 7.126, 24.675], [6.029, 9.566, 24.732], [2.53, 9.568, 24.734], [4.278, -0.613, 22.914], [7.778, 1.909, 22.722], [6.414, 0.477, 21.061], [0.072, 6.615, 17.304], [0.706, 1.998, 20.468], [2.888, -0.461, 19.743], [4.178, 6.792, 20.542], [6.122, 6.368, 20.985], [6.05, 3.081, 21.008], [0.779, 8.415, 24.304], [7.78, 8.414, 24.303], [9.53, 9.564, 24.734], [9.992, 4.626, 17.149], [2.302, 8.499, 20.746], [7.801, 3.736, 19.126], [0.813, -0.584, 17.212], [9.528, 5.811, 21.042], [7.78, -0.615, 22.916], [2.72, 4.767, 18.598], [7.757, 2.243, 20.604], [9.528, 7.123, 24.672], [0.788, 7.167, 20.576], [4.742, 8.895, 19.894], [7.781, 3.168, 24.302], [9.596, 3.278, 20.905], [9.528, 4.317, 24.732], [5.216, 7.371, 17.35], [0.78, 3.166, 24.309], [2.512, 0.96, 21.126], [6.028, 1.877, 24.674], [2.082, 3.275, 17.325], [0.78, -0.617, 22.914], [0.781, 4.632, 22.916], [2.528, 1.876, 24.679], [9.531, 5.75, 23.202], [4.27, 7.162, 22.72], [9.438, 0.713, 20.972], [4.278, 4.636, 22.915], [8.828, 2.272, 16.75], [2.24, 3.261, 20.029], [8.748, 6.293, 18.742], [4.249, 4.722, 19.956], [7.597, 9.309, 15.561], [0.774, 1.11, 16.256], [3.726, 3.836, 14.799], [5.758, 8.554, 16.138], [1.902, 5.482, 13.368], [9.241, -0.362, 17.411], [5.981, -0.249, 19.392], [1.999, 5.932, 16.795], [8.582, 0.603, 12.896], [3.215, 6.845, 18.762], [9.458, 4.44, 19.253], [5.374, 3.794, 15.89], [8.165, 7.748, 14.592], [7.47, 8.982, 12.98], [8.52, 0.981, 14.677], [7.458, 8.829, 19.528], [1.07, 3.465, 14.771], [9.928, 1.989, 12.515], [6.047, -0.4, 17.365], [9.237, 7.171, 13.061], [6.069, 2.041, 16.179], [7.833, 0.846, 16.652], [0.489, 2.961, 16.587], [4.11, 8.68, 15.375], [0.816, 5.636, 19.124]]}, "run_times": ["melt and quench of 2 cells with the learned potential PET-MAD, 64 runs (171 atoms): 3,088 to 7,959 s each on 4 vCPUs (AMD EPYC, Intel Xeon).", "r²SCAN relaxation, 128 runs (171 atoms): 127 to 1,144 s each on 16 vCPUs (AMD EPYC, Intel Xeon).", "HSE06 single point, 4 runs (171 atoms): 452 to 833 s each on 16 vCPUs (AMD EPYC, Intel Xeon)."]}